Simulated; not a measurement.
{"formula": "Ti0.5V0.5Au4", "space_group": "I4/m", "property": "random alloy", "of": {"alloy": "Ti1-xVxAu4", "x": 0.5}, "method": {"name": "r²SCAN on a special quasirandom cell of 80 atoms, at 0 K and without the entropy of mixing", "program": "The DFT code, and icet 4.0 for the arrangement", "known_error": "We have no test on such alloys, and in our tests on eight alloys of two metals, the mixing energy missed the measured or fitted one by 17 meV per atom on average, and by 48 in Cu–Au."}, "notes": ["In our tests on small cells of metals, the k-points left errors of up to 4 meV per atom in the mixing energy. That couldn't be checked here, and the error may be larger.", "In our tests on metals, r²SCAN made strong magnets' moments 14% too large on average, and gave moments to many that have no magnetic order, which can also shift a mixing energy.", "The distances are means over each shared site's 12 nearest atoms.", "The formation energy is relative to ω-Ti (lower in r²SCAN than its usual form), bcc V and fcc Au.", "Our list of phases has no other structure of this formula, so none was compared."], "values": {"mixing_energy_meV_per_atom": -0.6, "interaction_parameter_eV_per_shared_site": -0.012, "formation_energy_eV_per_atom": -0.199, "net_spin_moment_μB_per_atom": null, "mean_sizes_of_spin_moments_in_atomic_spheres_μB": {"Ti": 0.1, "V": 2.32}, "density_g_per_cm3": 16.38, "volume_Å3_per_atom": 16.97, "volume_above_vegards_law_percent": -0.2, "mean_nearest_neighbour_distances_Å": {"Ti–Au": 2.87, "V–Au": 2.87}}, "structure": {"cell": {"a": 6.519, "c": 3.994}, "sites": [[{"Ti": 0.5, "V": 0.5}, "2a", 0, 0, 0], ["Au", "8h", 0.2058, 0.396, 0]], "relaxed_in": "r²SCAN", "starting_structure": "one between the relaxed TiAu4 and VAu4, both begun in the structure of TiAu4, which is a calculated one from the Materials Project"}, "ground_state": {"method": "r²SCAN", "program": "dft", "energy_above_hull_meV_per_atom": 8}, "notes_on_the_results": {"notes": ["Among measured and predicted phases the hull is of TiAu4 (I4/m), VAu3 (P4/mmm) and Au, and lies 9 meV per atom below the end members in this structure, from which the mixing energy is taken.", "The cell's spins were started in the antiferromagnetic order that was found for VAu4. No other start was tried, so a lower state may exist, and a real alloy's spins may be disordered. The mixing energy is taken from each end member's own lowest state, which for TiAu4 is antiferromagnetic.", "Of its spins, 1 of the 1 on Ti ended reversed.", "The cell's net moment of 0.06 μB per atom doesn't count as a value, since it depends on how this one arrangement shares the atoms between the two directions of spin.", "The structure is the supercell's average, in TiAu4's symmetry, and the atoms lie up to 0.02 Å from its sites. A learned potential took the relaxation's first steps, and DFT finished it."]}, "run_times": {"this_property": ["r²SCAN single point, 16 runs: from 8 s (5 atoms, 96 k-points, spin-polarised) to 45 s (10 atoms, 250 k-points, spin-polarised, light settings) on 4 vCPUs, summing to 5.2 min.", "r²SCAN single point, 12 runs (spin-polarised): from 12 s (10 atoms, 324 k-points, light settings) to 2.2 min (10 atoms, 640 k-points) on 16 vCPUs (AMD EPYC), summing to 6.5 min.", "r²SCAN single point (80 atoms, 80 k-points, spin-polarised): 18 min on 32 vCPUs (AMD EPYC).", "r²SCAN relaxation, 7 runs (spin-polarised): from 9 s (5 atoms, 500 k-points, 5 steps) to 32 s (10 atoms, 280 k-points, 5 steps) on 16 vCPUs, summing to 2.1 min.", "r²SCAN relaxation (80 atoms, 36 k-points, spin-polarised, 4 steps): 16 min on 32 vCPUs (AMD EPYC).", "r²SCAN single point with band energies, 2 runs (10 atoms, spin-polarised): 19 s (648 k-points, bands at 189 k-points) and 48 s (640 k-points, bands at 347 k-points) on 16 vCPUs (AMD EPYC).", "r²SCAN single point with density of states (10 atoms, 128 k-points, 1,024-point k-mesh for the density of states, spin-polarised): 14 s on 16 vCPUs (AMD EPYC).", "r²SCAN+SOC single point with density of states (10 atoms, 128 k-points, 1,024-point k-mesh for the density of states): 2.8 min on 16 vCPUs (AMD EPYC).", "The learned potential PET-OMat, first guess at the structure, which DFT may not use (5 atoms): 8 s on 4 vCPUs (Intel Xeon).", "The learned potential PET-OMat, relaxations of the shaken end members, with the choice of their supercell (80 atoms): 33 s on 4 vCPUs (AMD EPYC).", "icet and the learned potential PET-OMat, search for a special quasirandom structure, and its relaxation to start DFT from (80 atoms): 21 s on 4 vCPUs (AMD EPYC).", "Together these used 22 vCPU-hours.", "Of these, the runs added for a random alloy's supercell (methods run: r²SCAN, a learned potential) used 21 vCPU-hours.", "A calculation may also rest on runs that weren't added for it.", "Its runs, timed or not, include those on its pure end members."]}}